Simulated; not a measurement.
{"series": "added X (1.0 per nm², or 1/8 for each (1×1) cell of the unreconstructed face), on bare Mo(211)", "what_changes": "the halogen X", "about": "These values are gathered from the members' own records, and the series may have further members that aren't given here. A pair of members is compared in the methods that have both. The methods disagree on it if two put it in opposite orders, each by more than any stated margin, and it's otherwise too close to tell if one is within that margin. Signs are counted likewise. A percentage is null where the mean size is within the margin. Agreement between methods doesn't show that they're right.", "quantities": [{"quantity": "the mean energy of 1/2 X₂(g) → X(surface), in eV", "methods_and_checks": ["r²SCAN+rVV10, on the lowest structures that a search on learned potentials and DFT's relaxations found. A mean or a change counts from the starting surface. RPBE and rev-vdW-DF2 are single points on the r²SCAN+rVV10 structures and lattice, and of those only rev-vdW-DF2 has dispersion. The cell keeps the untreated lattice, so a modified layer can be strained. Energies have no zero-point, thermal or spin–orbit terms, and none is a barrier. Against measurements, r²SCAN+rVV10 overbound atoms on metals by a mean 12% of their bonds (28% for halogens), where RPBE erred by 5%, and its shifts of levels were off by 38%. Both missed our marks."], "members": [{"member": "F", "note": "The added atoms lie on the surface, and break none of its back bonds. Its own record lists a doubt.", "r²SCAN+rVV10": -4.91, "RPBE": -4.36, "rev-vdW-DF2": -4.63}, {"member": "Cl", "note": "The added atoms lie on the surface, and break none of its back bonds. Its own record lists a doubt.", "r²SCAN+rVV10": -3.54, "RPBE": -2.96, "rev-vdW-DF2": -3.28}, {"member": "Br", "note": "The added atoms lie on the surface, and break none of its back bonds. Its own record lists a doubt.", "r²SCAN+rVV10": -3.26, "RPBE": -2.65, "rev-vdW-DF2": -3.0}], "agreement": {"margin": 0.03, "all methods": {"on_each_member's_sign": {"agree": 3, "disagree": 0}, "on_each_pair's_order": {"agree": 3, "disagree": 0}}, "RPBE against r²SCAN+rVV10": {"on_each_member's_sign": {"agree": 3, "disagree": 0}, "on_each_pair's_order": {"agree": 3, "disagree": 0}, "mean_difference": 0.58, "mean_absolute_difference_as_percent_of_the_mean_size": 14.9, "mean_absolute_difference_in_changes_between_members_as_percent_of_their_mean_size": 3.6}, "rev-vdW-DF2 against r²SCAN+rVV10": {"on_each_member's_sign": {"agree": 3, "disagree": 0}, "on_each_pair's_order": {"agree": 3, "disagree": 0}, "mean_difference": 0.267, "mean_absolute_difference_as_percent_of_the_mean_size": 6.8, "mean_absolute_difference_in_changes_between_members_as_percent_of_their_mean_size": 1.2}}}, {"quantity": "the change of the work function, in eV", "methods_and_checks": ["r²SCAN+rVV10, on the lowest structures that a search on learned potentials and DFT's relaxations found. A mean or a change counts from the starting surface. RPBE and rev-vdW-DF2 are single points on the r²SCAN+rVV10 structures and lattice, and of those only rev-vdW-DF2 has dispersion. The cell keeps the untreated lattice, so a modified layer can be strained. Energies have no zero-point, thermal or spin–orbit terms, and none is a barrier. Against measurements, r²SCAN+rVV10 overbound atoms on metals by a mean 12% of their bonds (28% for halogens), where RPBE erred by 5%, and its shifts of levels were off by 38%. Both missed our marks."], "members": [{"member": "F", "note": "Its own record lists a doubt.", "r²SCAN+rVV10": 0.16, "RPBE": 0.16, "rev-vdW-DF2": 0.16}, {"member": "Cl", "note": "Its own record lists a doubt.", "r²SCAN+rVV10": 0.18, "RPBE": 0.21, "rev-vdW-DF2": 0.18}, {"member": "Br", "note": "Its own record lists a doubt.", "r²SCAN+rVV10": 0.16, "RPBE": 0.18, "rev-vdW-DF2": 0.14}], "agreement": {"margin": 0.03, "all methods": {"on_each_member's_sign": {"agree": 3, "disagree": 0}, "on_each_pair's_order": {"agree": 0, "disagree": 0, "too_close_to_tell": 3}}, "RPBE against r²SCAN+rVV10": {"on_each_member's_sign": {"agree": 3, "disagree": 0}, "on_each_pair's_order": {"agree": 0, "disagree": 0, "too_close_to_tell": 3}, "mean_difference": 0.0167, "mean_absolute_difference_as_percent_of_the_mean_size": 10.0, "mean_absolute_difference_in_changes_between_members_as_percent_of_their_mean_size": null}, "rev-vdW-DF2 against r²SCAN+rVV10": {"on_each_member's_sign": {"agree": 3, "disagree": 0}, "on_each_pair's_order": {"agree": 0, "disagree": 0, "too_close_to_tell": 3}, "mean_difference": -0.00667, "mean_absolute_difference_as_percent_of_the_mean_size": 4.0, "mean_absolute_difference_in_changes_between_members_as_percent_of_their_mean_size": null}}}, {"quantity": "the energy to take off Mo(g), in eV", "methods_and_checks": ["r²SCAN+rVV10. Each value is one local removal from the lowest structure that a search found, with ligands from within 5 Å. What stays behind was only relaxed, so a value is an upper bound, and can jump by several eV between members with the atom that was within reach and how well its hole heals. All the methods share those structures, so their agreement doesn't make such a jump a trend in etching. None has been checked against a measurement. RPBE and rev-vdW-DF2 are single points on the r²SCAN+rVV10 structures and lattice, and of those only rev-vdW-DF2 has dispersion. The cell keeps the untreated lattice, so a modified layer can be strained. Energies have no zero-point, thermal or spin–orbit terms, and none is a barrier."], "members": [{"member": "F", "note": "Bonds cut: 5 Mo–Mo and 1 Mo–F. Its own record lists a doubt.", "r²SCAN+rVV10": 7.18, "RPBE": 6.5, "rev-vdW-DF2": 7.77}, {"member": "Cl", "note": "Bonds cut: 5 Mo–Mo and 1 Mo–Cl. With the rest in its lowest known form it would be 6.97 eV in r²SCAN+rVV10, by a run with a doubt. Its own record lists a doubt.", "r²SCAN+rVV10": 7.16, "RPBE": 6.73, "rev-vdW-DF2": 7.8}, {"member": "Br", "note": "Bonds cut: 5 Mo–Mo and 1 Mo–Br. Its own record lists a doubt.", "r²SCAN+rVV10": 7.08, "RPBE": 6.67, "rev-vdW-DF2": 7.73}], "agreement": {"margin": 0.03, "all methods": {"on_each_member's_sign": {"agree": 3, "disagree": 0}, "on_each_pair's_order": {"agree": 1, "disagree": 1, "too_close_to_tell": 1}}, "RPBE against r²SCAN+rVV10": {"on_each_member's_sign": {"agree": 3, "disagree": 0}, "on_each_pair's_order": {"agree": 1, "disagree": 1, "too_close_to_tell": 1}, "mean_difference": -0.507, "mean_absolute_difference_as_percent_of_the_mean_size": 7.1, "mean_absolute_difference_in_changes_between_members_as_percent_of_their_mean_size": 270.0}, "rev-vdW-DF2 against r²SCAN+rVV10": {"on_each_member's_sign": {"agree": 3, "disagree": 0}, "on_each_pair's_order": {"agree": 2, "disagree": 0, "too_close_to_tell": 1}, "mean_difference": 0.627, "mean_absolute_difference_as_percent_of_the_mean_size": 8.8, "mean_absolute_difference_in_changes_between_members_as_percent_of_their_mean_size": 60.0}}}]}